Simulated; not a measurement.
{"formula": "Rh3SiB", "space_group": "P2_1/m", "property": "plasma frequency and Fermi velocity", "method": {"name": "r²SCAN", "program": "The DFT code and BoltzTraP2 26.3.1", "known_error": "In our tests on 28 metals, its plasma frequencies missed the measured ones by 13% in the median and were mostly too high, most of all in the magnets Fe and FeSn, at 1.7 and 2.6 times the measured."}, "notes": ["BoltzTraP2 interpolated the bands from 3572 irreducible k-points. The sums over the Fermi surface are at 300 K, without spin–orbit coupling. The plasma frequency is Drude's, unscreened. All electrons are taken to have one mean free path λ, which isn't calculated. Correlations that make electrons heavier are left out."], "structure": {"cell": {"a": 5.793, "b": 3.729, "c": 6.013, "beta": 112.29}, "sites": [["Rh", "2e", 0.0539, 0.25, 0.2345], ["Rh", "2e", 0.3147, 0.25, 0.9222], ["Rh", "2e", 0.6529, 0.25, 0.421], ["Si", "2e", 0.6775, 0.25, 0.8235], ["B", "2e", 0.0473, 0.25, 0.582]], "relaxed_in": "r²SCAN", "starting_structure": "a calculated one from the Alexandria database"}, "values": {"plasma_frequency_eV": 2.73, "rms_fermi_velocity_1e5_m_per_s": 2.6, "resistivity_times_mean_free_path_1e-16_ohm_m2": 18.3, "lowest_plasma_frequency_eV": 2.49, "highest_plasma_frequency_eV": 2.89, "resistivity_times_mean_free_path_along_best_axis_1e-16_ohm_m2": 16.7, "resistivity_times_mean_free_path_along_worst_axis_1e-16_ohm_m2": 21.4}, "ground_state": {"method": "r²SCAN", "program": "dft", "energy_above_hull_meV_per_atom": 64, "magnetic_order": "none"}, "notes_on_the_results": {"notes": ["The plasma frequency is 2.89 eV along b, 2.80 at 10° from the normal to the ab plane and 2.49 at 10° from a, with a root mean square of 2.73. On their own k-mesh, these sums have 0.51 states per eV and atom at the Fermi level.", "The resistivity times λ is 16.7 × 10⁻¹⁶ Ω m² along b, 17.4 at 10° from the normal to the ab plane and 21.4 at 10° from a, with a harmonic mean of 18.3."]}, "run_times": {"this_property": ["r²SCAN single point with band energies, 9 runs (10 atoms, 378 k-points): from 8 s (bands at 180 k-points) to 27 s (bands at 1,191 k-points) on 16 vCPUs (AMD EPYC), summing to 2.4 min.", "BoltzTraP2, band interpolation and Boltzmann transport, 3 runs (10 atoms): from 4 s (5 bands, 180 irreducible k-points) to 12 s (6 bands, 1,267 irreducible k-points) on 4 vCPUs (AMD EPYC), summing to 22 s.", "BoltzTraP2, band interpolation and Boltzmann transport (10 atoms, 6 bands, 3,572 irreducible k-points): 31 s on 32 vCPUs (Intel Xeon).", "Together these used 57 vCPU-minutes."]}}